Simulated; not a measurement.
{"material": "amorphous SiO₂/largely crystalline HfO₂ with an oxide layer of 75% La and 25% B", "family": "dipole layers between amorphous silica and largely crystalline hafnia", "design": {"dopant": "B", "codopant": "La", "share": 75}, "added_cations_1e14_per_cm2": {"B": 1.81, "La": 5.44}, "method": "Learned potentials made this structure. NEP89 quenched the two films, and PET-MAD relaxed them, and then, with every mass set to 25 u, melted the middle of the stack at 5000 K, held it at 3200 K for 4.5 ps, cooled it to 1400 K in 9 ps and then to 100 K, and relaxed it. r²SCAN at 500 eV (PAW, Γ point, dipole correction) then relaxed it for up to 12 steps, towards 0.12 eV/Å. Atoms tagged 0 stayed where the potentials put them, and those tagged 2 moved as one body. The undoped stacks' and crystalline oxides' values were calculated beforehand in the DFT code, with the same PAW files. A threshold shift is the vacuum step of a blank, which is the same stack with a layer of HfO₂, less this stack's.", "check_against_measurements": "This method missed its check: for six elements, differences between mean shifts were 0.32 V off, where 0.25 was allowed and predicting no change gives 0.44. That supports a large change's direction, and not its size. The other quantities are unchecked.", "limits": "There is no silicon channel, gate metal or fixed charge, and the layer was put at the interface by hand. The potentials have no explicit long-range electrostatics. PET-MAD's energies favour large dipoles more than r²SCAN's do, so it probably exaggerates differences between layers. The slab's free faces can set its gap. The melt's height is fixed by an assumed volume for each oxide, which the added thickness mostly repeats.", "note": "This is one small glass. Its step scatters from glass to glass by 0.6 to 1.2 V, depending on the layer, so only the mean of many is a prediction. A state's shares are as the DFT code divides it among the atoms, and another division would give other shares.", "zero_of_the_shifts": "The blank only adds HfO₂ to HfO₂, which should shift nothing, yet its vacuum step lies 0.26 ± 0.05 V from that of the stack with no layer, for an unknown cause. So the zero of these shifts is unsure by about that much, and those from the blank were mostly more negative than the measured ones.", "threshold_shift_of_all_cells_V": {"mean": -0.609, "standard_error": 0.068, "cells": 127, "mean_from_the_stack_with_no_layer": -0.345}, "r2SCAN": {"vacuum_step_hafnia_less_silica_eV": -0.922, "slab_gap_eV": 4.285, "highest_filled_state_shares": {"O": 0.93, "Si": 0.0, "Hf": 0.01, "La": 0.05, "B": 0.01}, "lowest_empty_state_shares": {"O": 0.39, "Si": 0.0, "Hf": 0.61, "La": 0.0, "B": 0.0}, "threshold_shift_V": -0.373, "largest_force_left_eV_per_angstrom": 0.108, "dopants": {"B": {"effective_coordination_number": 3.43, "oxygen_bond_angstrom": 1.423, "share_of_its_oxygens_on_Si": 0.0, "share_of_its_oxygens_on_Hf": 0.71}, "La": {"effective_coordination_number": 5.62, "oxygen_bond_angstrom": 2.43, "share_of_its_oxygens_on_Si": 0.46, "share_of_its_oxygens_on_Hf": 0.58}}, "Si_O_Si_bridges": 43, "oxygens_on_one_Si": 10, "O_O_bonds": 0}, "structure_from_the_learned_potentials": {"cell_angstrom": [10.5, 10.5, 29.0], "elements": "O O Si O O O O Si O O O Si O O O Si O Si Si O O O O O O O Si O Si Si O O O Si O O Si O Si O Si O O O O Si O O Si O Si O O O O Si O O Si O O Si Si O O Si Si O Si Si O O O O Hf O O O O O O O O O Hf Hf O Hf Hf O O Hf O Hf O O O Hf O Hf Hf O O O O O O Hf Hf O O O Hf Hf O O Hf O Hf O O Hf O O O Hf O O O O Hf Hf O Hf O O O Hf O O O O Hf Hf La La O O O O O La La B O O O O B O O O La La", "tags": "10001001100001100100101100100110101011111001100111110011100001001111001122121112221222121112211211212121222122111212121122221221111222112111212111111111111111111111", "positions_angstrom": [[6.439, 9.09, 9.898], [10.329, 9.98, 5.445], [3.38, 1.358, 6.148], [6.757, 5.049, 8.342], [0.854, 9.426, 9.866], [6.169, 8.656, 5.645], [4.841, 9.188, 7.827], [3.639, 8.71, 11.792], [5.423, 5.8, 10.473], [3.032, 5.545, 5.22], [8.821, 7.913, 5.521], [7.364, 7.682, 6.188], [7.902, 3.769, 6.373], [8.25, 7.358, 10.465], [2.861, 2.588, 13.424], [0.332, 0.782, 6.263], [10.494, 8.426, 7.553], [4.179, 2.081, 9.208], [10.331, 9.633, 8.642], [9.469, 2.91, 8.369], [9.185, 4.122, 10.784], [4.723, 3.605, 8.969], [4.206, 4.341, 12.217], [5.236, 0.849, 9.453], [10.488, 4.592, 6.665], [1.016, 7.548, 5.254], [10.218, 3.476, 9.694], [3.54, 8.05, 5.882], [9.413, 3.357, 6.808], [4.759, 5.846, 11.959], [10.475, 0.09, 12.12], [0.295, 0.471, 7.867], [0.329, 2.16, 10.433], [10.304, 8.426, 5.923], [3.594, 7.044, 11.989], [1.853, 0.997, 5.828], [0.696, 9.299, 11.46], [7.941, 8.765, 12.803], [3.925, 2.696, 12.204], [1.529, 1.496, 15.415], [10.129, 1.648, 11.823], [9.912, 2.078, 5.941], [6.963, 6.157, 5.885], [6.706, 3.494, 10.553], [0.824, 4.56, 9.149], [3.625, 4.202, 5.986], [1.872, 6.428, 7.385], [2.148, 9.225, 12.156], [7.758, 8.383, 9.301], [3.924, 9.182, 10.286], [5.912, 4.508, 9.599], [8.455, 1.741, 11.595], [3.558, 1.579, 7.755], [3.666, 2.724, 5.296], [3.434, 2.22, 10.688], [5.089, 9.739, 9.316], [4.659, 9.148, 12.957], [4.324, 0.111, 5.681], [2.386, 6.914, 5.902], [5.187, 4.408, 6.353], [7.48, 7.823, 7.788], [8.774, 7.571, 12.037], [4.714, 9.126, 6.226], [2.556, 3.998, 7.209], [10.349, 8.015, 11.878], [7.947, 3.351, 11.579], [2.194, 2.854, 14.903], [3.595, 7.343, 19.397], [6.7, 4.818, 6.73], [1.29, 4.928, 7.621], [1.113, 7.164, 18.082], [8.822, 9.617, 9.188], [6.456, 5.692, 23.716], [1.205, 8.446, 21.955], [3.109, 3.367, 18.09], [1.197, 5.718, 21.764], [10.014, 8.187, 15.994], [6.332, 10.269, 15.725], [10.031, 4.472, 20.053], [4.709, 8.448, 21.944], [4.708, 0.473, 21.758], [6.456, 0.442, 23.711], [6.47, 4.479, 20.068], [2.953, 5.693, 23.71], [9.958, 9.566, 22.253], [8.204, 1.729, 23.348], [0.798, 9.902, 17.761], [8.204, 6.978, 23.346], [7.805, 1.029, 16.568], [9.98, 9.58, 20.041], [1.17, 4.102, 14.914], [4.705, 1.73, 23.342], [4.704, 3.196, 21.953], [1.165, 0.3, 19.499], [6.271, 7.104, 19.607], [9.955, 8.13, 23.78], [2.409, 8.261, 14.992], [4.151, 7.55, 14.408], [6.453, 8.133, 23.767], [4.717, 5.784, 19.664], [4.705, 6.983, 23.337], [3.36, 3.2, 16.051], [6.453, 2.883, 23.777], [7.546, 3.713, 13.079], [1.201, 3.194, 21.952], [9.952, 5.689, 23.716], [8.211, 8.443, 21.955], [8.248, 0.24, 19.675], [9.95, 4.312, 22.246], [9.952, 2.881, 23.773], [9.768, 7.001, 19.76], [3.658, 5.806, 15.106], [8.005, 6.021, 19.582], [2.952, 4.314, 22.246], [5.608, 6.265, 13.277], [2.959, 8.132, 23.767], [9.923, 8.331, 18.078], [9.959, 0.44, 23.724], [10.219, 3.1, 18.464], [9.45, 2.276, 16.846], [2.953, 2.882, 23.772], [2.958, 9.565, 22.242], [8.211, 0.467, 21.768], [4.706, 5.718, 21.76], [8.442, 9.914, 17.795], [1.204, 1.729, 23.344], [2.96, 0.441, 23.709], [7.183, 5.374, 15.974], [2.962, 9.891, 20.038], [8.289, 6.863, 17.644], [6.255, 3.276, 18.298], [6.455, 4.314, 22.247], [8.202, 3.189, 21.953], [1.202, 6.98, 23.344], [9.907, 1.568, 19.69], [4.756, 4.763, 17.91], [8.203, 5.717, 21.764], [1.05, 5.853, 19.596], [4.598, 2.285, 18.72], [2.912, 4.64, 19.988], [1.201, 0.471, 21.764], [7.429, 1.718, 18.667], [6.462, 9.565, 22.242], [4.71, 8.998, 19.454], [7.981, 7.399, 15.002], [9.334, 3.484, 14.688], [6.553, 2.66, 16.37], [8.774, 6.37, 13.097], [8.188, 4.523, 18.081], [0.014, 2.55, 13.038], [8.464, 0.963, 14.704], [6.805, 0.291, 13.158], [1.324, 6.193, 15.943], [8.314, 5.485, 16.921], [5.538, 8.089, 15.717], [5.026, 9.473, 17.59], [1.213, 4.533, 17.989], [5.236, 1.931, 12.72], [5.61, 9.312, 16.377], [1.616, 2.075, 18.617], [9.528, 5.394, 16.172], [6.503, 9.754, 20.14], [5.441, 4.25, 14.862], [0.83, 9.975, 15.257]]}, "structure_after_r2SCAN": {"cell_angstrom": [10.5, 10.5, 29.0], "elements": "O O Si O O O O Si O O O Si O O O Si O Si Si O O O O O O O Si O Si Si O O O Si O O Si O Si O Si O O O O Si O O Si O Si O O O O Si O O Si O O Si Si O O Si Si O Si Si O O O O Hf O O O O O O O O O Hf Hf O Hf Hf O O Hf O Hf O O O Hf O Hf Hf O O O O O O Hf Hf O O O Hf Hf O O Hf O Hf O O Hf O O O Hf O O O O Hf Hf O Hf O O O Hf O O O O Hf Hf La La O O O O O La La B O O O O B O O O La La", "tags": "10001001100001100100101100100110101011111001100111110011100001001111001122121112221222121112211211212121222122111212121122221221111222112111212111111111111111111111", "positions_angstrom": [[6.453, 9.069, 9.908], [10.329, 9.98, 5.445], [3.38, 1.358, 6.148], [6.757, 5.049, 8.342], [0.899, 9.386, 9.816], [6.169, 8.656, 5.645], [4.841, 9.188, 7.827], [3.642, 8.67, 11.748], [5.43, 5.794, 10.419], [3.032, 5.545, 5.22], [8.821, 7.913, 5.521], [7.364, 7.682, 6.188], [7.902, 3.769, 6.373], [8.299, 7.284, 10.367], [2.828, 2.454, 13.26], [0.332, 0.782, 6.263], [10.494, 8.426, 7.553], [4.213, 2.065, 9.175], [10.331, 9.633, 8.642], [9.469, 2.91, 8.369], [9.218, 4.083, 10.765], [4.723, 3.605, 8.969], [4.171, 4.292, 12.107], [5.297, 0.847, 9.402], [10.488, 4.592, 6.665], [1.016, 7.548, 5.254], [10.252, 3.446, 9.678], [3.54, 8.05, 5.882], [9.413, 3.357, 6.808], [4.731, 5.801, 11.877], [10.446, 0.002, 12.034], [0.295, 0.471, 7.867], [0.351, 2.091, 10.35], [10.304, 8.426, 5.923], [3.572, 7.001, 11.89], [1.853, 0.997, 5.828], [0.718, 9.231, 11.398], [7.991, 8.655, 12.684], [3.929, 2.637, 12.105], [1.423, 1.447, 15.266], [10.128, 1.565, 11.721], [9.912, 2.078, 5.941], [6.963, 6.157, 5.885], [6.726, 3.461, 10.496], [0.848, 4.545, 9.148], [3.625, 4.202, 5.986], [1.872, 6.428, 7.385], [2.156, 9.201, 12.128], [7.773, 8.371, 9.29], [3.928, 9.205, 10.264], [5.921, 4.492, 9.58], [8.463, 1.683, 11.476], [3.558, 1.579, 7.755], [3.666, 2.724, 5.296], [3.427, 2.145, 10.614], [5.116, 9.736, 9.308], [4.695, 9.074, 12.89], [4.324, 0.111, 5.681], [2.386, 6.914, 5.902], [5.187, 4.408, 6.353], [7.48, 7.823, 7.788], [8.83, 7.466, 11.932], [4.714, 9.126, 6.226], [2.556, 3.998, 7.209], [10.409, 7.916, 11.793], [7.968, 3.294, 11.507], [2.172, 2.746, 14.727], [3.627, 7.175, 19.132], [6.7, 4.818, 6.73], [1.29, 4.928, 7.621], [1.157, 7.033, 17.849], [8.829, 9.618, 9.204], [6.491, 5.508, 23.444], [1.241, 8.262, 21.684], [3.136, 3.214, 17.863], [1.233, 5.534, 21.492], [10.042, 8.072, 15.757], [6.354, 10.107, 15.493], [10.066, 4.305, 19.807], [4.745, 8.264, 21.672], [4.744, 0.289, 21.487], [6.491, 0.258, 23.44], [6.505, 4.305, 19.81], [2.989, 5.51, 23.438], [9.994, 9.382, 21.981], [8.239, 1.545, 23.077], [0.824, 9.757, 17.52], [8.24, 6.794, 23.074], [7.823, 0.867, 16.349], [10.014, 9.404, 19.779], [1.202, 4.03, 14.708], [4.741, 1.547, 23.07], [4.74, 3.013, 21.681], [1.195, 0.147, 19.249], [6.309, 6.933, 19.37], [9.991, 7.947, 23.509], [2.468, 8.187, 14.839], [4.201, 7.443, 14.332], [6.489, 7.949, 23.496], [4.76, 5.627, 19.392], [4.741, 6.799, 23.065], [3.383, 3.036, 15.83], [6.489, 2.699, 23.505], [7.549, 3.632, 13.003], [1.237, 3.01, 21.681], [9.988, 5.505, 23.444], [8.247, 8.259, 21.684], [8.274, 0.069, 19.418], [9.986, 4.129, 21.974], [9.988, 2.697, 23.502], [9.809, 6.828, 19.514], [3.667, 5.699, 14.948], [8.049, 5.849, 19.342], [2.987, 4.13, 21.974], [5.622, 6.205, 13.162], [2.994, 7.948, 23.495], [9.967, 8.184, 17.85], [9.994, 0.256, 23.453], [10.267, 2.938, 18.242], [9.436, 2.127, 16.656], [2.988, 2.698, 23.501], [2.994, 9.381, 21.97], [8.246, 0.283, 21.496], [4.742, 5.534, 21.488], [8.464, 9.747, 17.542], [1.239, 1.545, 23.073], [2.995, 0.257, 23.438], [7.228, 5.198, 15.774], [2.979, 9.71, 19.785], [8.298, 6.72, 17.42], [6.274, 3.101, 18.063], [6.491, 4.13, 21.975], [8.237, 3.006, 21.681], [1.238, 6.796, 23.073], [9.932, 1.394, 19.437], [4.8, 4.592, 17.643], [8.238, 5.533, 21.492], [1.094, 5.697, 19.333], [4.618, 2.128, 18.488], [2.959, 4.468, 19.728], [1.236, 0.287, 21.492], [7.422, 1.536, 18.44], [6.497, 9.382, 21.97], [4.731, 8.842, 19.226], [7.984, 7.263, 14.85], [9.357, 3.367, 14.566], [6.566, 2.487, 16.133], [8.822, 6.243, 12.956], [8.241, 4.366, 17.851], [0.045, 2.471, 12.914], [8.496, 0.806, 14.498], [6.819, 0.183, 12.989], [1.334, 6.111, 15.69], [8.349, 5.34, 16.716], [5.595, 7.915, 15.648], [5.027, 9.421, 17.387], [1.249, 4.388, 17.74], [5.263, 1.928, 12.64], [5.641, 9.186, 16.207], [1.656, 1.923, 18.4], [9.568, 5.29, 15.977], [6.545, 9.57, 19.88], [5.451, 4.091, 14.689], [0.847, 9.875, 15.016]]}, "run_times": ["melt and quench of 2 cells with the learned potential PET-MAD, 64 runs (164 atoms): 2,073 to 5,187 s each on 4 vCPUs (AMD EPYC, Intel Xeon).", "r²SCAN relaxation, 127 runs (164 atoms): 141 to 1,256 s each on 16 vCPUs (AMD EPYC, Intel Xeon).", "HSE06 single point, 4 runs (164 atoms): 614 to 1,033 s each on 16 vCPUs (Intel Xeon)."]}